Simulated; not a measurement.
{"formula": "Ba4Mg3", "space_group": "R-3m", "property": "electric field gradients and quadrupole couplings", "method": {"name": "r²SCAN", "program": "dft", "known_error": "In our tests on 74 crystals, 83 quadrupole couplings of various elements lay typically 10% from the measured ones, and within 25% four times in five, though small ones can be far off."}, "notes": ["The gradients are for atoms at rest. Vzz is the tensor's principal value of largest size. A coupling is the size of eQVzz/h, for the isotope's tabulated quadrupole moment Q (Stone, IAEA, INDC(NDS)-0833, 2021). A site's number counts its element's sites in the structure's order."], "caution": "Some of these results are doubtful; see the notes after them.", "structure": {"cell": {"a": 6.19, "c": 30.128}, "sites": [["Ba", "6c", 0, 0, 0.1255], ["Ba", "6c", 0, 0, 0.377], ["Mg", "3a", 0, 0, 0], ["Mg", "6c", 0, 0, 0.2547]], "relaxed_in": "r²SCAN", "starting_structure": "a calculated one from the Alexandria database"}, "values": {"sites": {"Ba1": {"Vzz_1e21_V_per_m2": -4.38, "asymmetry": 0.0, "isotope": "137Ba", "quadrupole_coupling_size_MHz": 25.0, "highest_NQR_line_MHz": 12.5}, "Ba2": {"Vzz_1e21_V_per_m2": 4.72, "asymmetry": 0.0, "isotope": "137Ba", "quadrupole_coupling_size_MHz": 26.9, "highest_NQR_line_MHz": 13.5}, "Mg1": {"Vzz_1e21_V_per_m2": 0.1, "asymmetry": 0.0, "Vzz_axis": "along c (towards a neighbouring Ba)", "isotope": "25Mg", "quadrupole_coupling_size_MHz": 0.485, "highest_NQR_line_MHz": 0.146}, "Mg2": {"Vzz_1e21_V_per_m2": 0.03}}}, "ground_state": {"method": "r²SCAN", "program": "dft", "energy_above_hull_meV_per_atom": 73, "magnetic_order": "none"}, "notes_on_the_results": {"notes": ["At Ba1 and Ba2, a coarser mesh of k-points may change the gradient by up to a quarter, or by 0.04 × 10²¹ V/m² where it is small.", "At Mg2 the asymmetry comes out as 0.00, with Vzz along c (towards a neighbouring Ba), and 25Mg's coupling and highest NQR line as 0.139 and 0.042 MHz. Only Vzz is given as a value, and it shows only that the gradient is near zero, since in a metal so small a one may be mostly the k-mesh's noise.", "The remaining notes are on the crystal's structure and ground state.", "Another structure of this formula, one from Alexandria in space group I4/mmm, lies 15 meV per atom below the crystal."]}, "run_times": {"this_property": ["r²SCAN single point with electric field gradients, 2 runs (7 atoms): 11 s (784 k-points) and 14 s (1,323 k-points) on 16 vCPUs (Intel Xeon)."]}}